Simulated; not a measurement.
{"formula": "LiCa2InO4", "space_group": "P2/m", "property": "electric field gradients and quadrupole couplings", "method": {"name": "r²SCAN", "program": "dft", "known_error": "In our tests on 74 crystals, 83 quadrupole couplings of various elements lay typically 10% from the measured ones, and within 25% four times in five, though small ones can be far off."}, "notes": ["The gradients are for atoms at rest. Vzz is the tensor's principal value of largest size. A coupling is the size of eQVzz/h, for the isotope's tabulated quadrupole moment Q (Stone, IAEA, INDC(NDS)-0833, 2021). A site's number counts its element's sites in the structure's order.", "Spin–orbit coupling is left out, which can move the gradients at and beside In. In our tests it moved some heavy elements' by next to nothing, and Bi's in Bi₂Se₃ by over half.", "The remaining notes are on the crystal's structure and ground state.", "The gap in r²SCAN is typically 20 to 30% too narrow, by our tests."], "caution": "Some of these results are doubtful; see the notes after them.", "values": {"sites": {"Li": {"Vzz_1e21_V_per_m2": 0.073, "asymmetry": 0.95, "isotope": "7Li", "quadrupole_coupling_size_MHz": 0.071, "highest_NQR_line_MHz": 0.04}, "Ca1": {"Vzz_1e21_V_per_m2": -1.73, "asymmetry": 0.2, "isotope": "43Ca", "quadrupole_coupling_size_MHz": 1.71, "highest_NQR_line_MHz": 0.365}, "Ca2": {"Vzz_1e21_V_per_m2": 1.45, "asymmetry": 0.3, "isotope": "43Ca", "quadrupole_coupling_size_MHz": 1.43, "highest_NQR_line_MHz": 0.303}, "In": {"Vzz_1e21_V_per_m2": -11.9, "asymmetry": 0.22, "Vzz_axis": "towards a neighbouring O", "isotope": "115In", "quadrupole_coupling_size_MHz": 222, "highest_NQR_line_MHz": 36.8}, "O1": {"Vzz_1e21_V_per_m2": -4.83, "asymmetry": 0.36, "isotope": "17O", "quadrupole_coupling_size_MHz": 2.99, "highest_NQR_line_MHz": 0.875}, "O2": {"Vzz_1e21_V_per_m2": 5.9, "asymmetry": 0.03, "isotope": "17O", "quadrupole_coupling_size_MHz": 3.65, "highest_NQR_line_MHz": 1.1}}}, "structure": {"cell": {"a": 5.532, "b": 3.331, "c": 5.595, "beta": 107.77}, "sites": [["Li", "1a", 0, 0, 0], ["Ca", "1e", 0.5, 0.5, 0], ["Ca", "1g", 0.5, 0, 0.5], ["In", "1f", 0, 0.5, 0.5], ["O", "2m", 0.2324, 0, 0.7459], ["O", "2n", 0.2439, 0.5, 0.2644]], "relaxed_in": "r²SCAN", "starting_structure": "a calculated one from the Alexandria database"}, "ground_state": {"method": "r²SCAN", "program": "dft", "energy_above_hull_meV_per_atom": 57, "magnetic_order": "none"}, "notes_on_the_results": {"notes": ["By Löwdin's projections, In's p orbital along the axis of Vzz holds 0.44 electrons, and the two across it 0.41 each on average. These counts move charge from anions to cations, so they compare only between sites with like neighbours, and to about 0.03 electron. In our tests an imbalance of under 0.2 electron followed the gradient poorly.", "Where the asymmetry is near 1, Vzz's sign and axis say little."]}, "run_times": {"this_property": ["r²SCAN single point with electric field gradients (8 atoms, 384 k-points): 16 s on 4 vCPUs (Intel Xeon).", "r²SCAN single point (8 atoms, 384 k-points): 21 s on 4 vCPUs (Intel Xeon).", "Together these used 2.5 vCPU-minutes."]}}